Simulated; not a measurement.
{"formula": "Li15Au4", "space_group": "I-43d", "property": "Mössbauer parameters", "of": {"nucleus": "197Au"}, "method": {"name": "r²SCAN", "program": "dft", "known_error": "Those of linear gold(I) were 11 to 38% too small, and those of square-planar gold(III) up to 1.9 mm/s off, most of all where the measured one is near zero."}, "notes": ["Spin–orbit coupling is left out, which can move the gradients at and beside Au. In our tests it moved some heavy elements' by next to nothing, and Bi's in Bi₂Se₃ by over half.", "The line was fitted to shifts from −1.47 to +2.45 mm/s, so one outside that range may be further off."], "values": {"sites": {"Au": {"isomer_shift_mm_per_s": null, "quadrupole_splitting_mm_per_s": -0.27, "Vzz_1e21_V_per_m2": -2.56, "asymmetry": 0, "Vzz_axis": "along ⟨111⟩"}}}, "structure": {"cell": {"a": 10.76}, "sites": [["Li", "12a", 0.375, 0, 0.25], ["Li", "48e", 0.0393, 0.3809, 0.1553], ["Au", "16c", 0.2056, 0.2056, 0.2056]], "relaxed_in": "r²SCAN", "starting_structure": "a calculated one from the Materials Project"}, "ground_state": {"method": "r²SCAN", "program": "dft", "energy_above_hull_meV_per_atom": 0, "magnetic_order": "none"}, "notes_on_the_results": {"notes": ["The parameters are for atoms at rest. Velocities are for the γ ray of 77.3 keV. The splitting has the sign of eQVzz, for the ground level's tabulated quadrupole moment Q of +547 mb (Stone, IAEA, INDC(NDS)-0833, 2021).", "At Au the isomer shift comes out as +6.08 mm/s.", "At Au, a coarser mesh of k-points changes the quadrupole splitting by 0.04 mm/s.", "By Löwdin's projections in the DFT code, Au's d orbitals hold 9.87 electrons, and dxy + dx²−y² − (dxz + dyz)/2 − dz² is 0.00, with z along the axis of Vzz. These counts move charge from anions to cations, so they compare only between sites with like neighbours, and to about 0.03 electron. A positive imbalance makes Vzz more positive, but uneven p orbitals, which aren't counted, often outweigh it.", "The isomer shift is against a source in Pt, from the density at the nucleus by a straight line that is fitted to the measured shifts of 12 sites. It misses those by nearly a fifth of their range, so the shift isn't given as a value."]}, "run_times": {"this_property": ["r²SCAN single point with electric field gradients (38 atoms, 6×6×6 k-mesh): 85 s on 4 vCPUs (Intel Xeon).", "r²SCAN single point with electric field gradients on a coarser k-mesh as a check (38 atoms, 5×5×5 k-mesh): 2.1 min on 4 vCPUs (Intel Xeon).", "r²SCAN single point (38 atoms, 6×6×6 k-mesh): 23 s on 16 vCPUs (AMD EPYC).", "Together these used 20 vCPU-minutes."]}}